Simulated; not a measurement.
{"formula": "Na3Tl3NiBr8", "space_group": "R-3m", "property": "refractive index and optical absorption", "method": {"name": "r²SCAN+U+rVV10 by independent particles, moved to HSE06's gap, without excitons, local fields, phonons or spin–orbit coupling", "program": "dft", "known_error": "We have no test on magnets, and in our tests on 54 other crystals with direct gaps over 1.2 eV, it missed the refractive index measured below the gap by 3% on average."}, "notes": ["In a magnet one shift for all transitions is crude, and those within an ion's own shell, which colour many such crystals, are missing. If p, d or f levels of Tl form a band edge, spin–orbit coupling mixes them, which can brighten a weak or forbidden transition, though not one that parity forbids, and can shrink the spread between polarisations.", "Spin–orbit coupling, which is left out, narrows the band gap by an estimated 0.06 eV, and may move the onsets by as much.", "The onsets share the error of HSE06's gap. In our tests on 44 magnetic insulators of 3d metals, HSE06 missed the measured gap, mostly an edge of absorption, by 0.7 eV on average, and was usually too wide.", "The remaining notes are on the crystal's structure and ground state.", "In our tests on five chlorides and bromides, the gap in r²SCAN with a U was up to 1.5 eV too narrow.", "r²SCAN+U+rVV10 can choose the wrong magnetic order, or give one to a crystal that really has none."], "caution": "Some of these results are doubtful; see the notes after them.", "values": {"refractive_index_at_long_wavelengths": 1.92, "electronic_permittivity": 3.68, "refractive_index_at_589_nm": 1.98, "refractive_index_at_589_nm_by_polarisation": {"across c": 1.94, "along c": 2.05}, "birefringence_at_long_wavelengths": 0.098, "birefringence_at_589_nm": 0.112, "abbe_number": 21, "onset_of_direct_absorption_at_1_per_μm_eV": 3.86, "onset_above_band_gap_eV": 0.98, "onset_of_direct_absorption_at_10_per_μm_eV": 4.84, "direct_absorption_at_589_nm_per_μm": 0, "efficiency_of_an_ideal_solar_cell_0.5_μm_thick_by_direct_absorption_percent": 0.9}, "structure": {"cell": {"a": 8.373, "c": 23.021}, "sites": [["Na", "9d", 0.5, 0, 0.5], ["Tl", "9e", 0.5, 0, 0], ["Ni", "3b", 0, 0, 0.5], ["Br", "6c", 0, 0, 0.2377], ["Br", "18h", 0.1486, 0.8514, 0.5643]], "relaxed_in": "r²SCAN+U+rVV10 (U = 2.4 eV on Ni)", "starting_structure": "a calculated one from the Alexandria database"}, "ground_state": {"method": "r²SCAN+U+rVV10", "program": "dft", "energy_above_hull_meV_per_atom": 53, "magnetic_order": "antiferromagnetic"}, "notes_on_the_results": {"notes": ["Every transition is moved up by 0.80 eV, which makes the least direct gap 3.02 eV, as in HSE06. The band gap in HSE06 is 2.89 eV, and without phonons nothing is absorbed between the two.", "The transition across r²SCAN+U+rVV10's least direct gap is forbidden or nearly so: its Kane energy 2|p|²/m is under 0.01 eV. The first transition at that point whose mean Kane energy is 1 eV or more lies 1.68 eV higher.", "Direct absorption that is under 1 per μm, but can still matter in a thick piece, begins at the least direct gap of 3.02 eV.", "Some polarisation reaches 1 per μm at 3.53 eV, but from 3.63 to 3.82 eV none does, and only at 4.00 eV do they all. By axis, it is first reached at 3.85 eV across c and 3.53 eV along c. In between, the strongest absorption falls back to 0.53 per μm, at 3.78 eV.", "Up to 10 eV, the mean ε₂, smoothed by 0.1 eV, has peaks of 5.0 at 5.8 eV, 5.0 at 6.8 eV and 3.9 at 9.4 eV.", "Sunlight (AM1.5G) offers 2.5 mA/cm² above the band gap of 2.89 eV, of which a film 500 nm thick on a mirror, with no reflection at its front, absorbs 0.4 by direct transitions. With only the radiative loss of a perfect absorber with that gap, a film's efficiency would be 0.9%.", "The order of its spins splits polarisations that the given structure makes alike, so the spread of the onsets is unsure, and the birefringence may owe something to that order.", "A weaker band lies below the main absorption, and the onset at 1 per μm may be either's.", "The remaining notes are on the crystal's structure and ground state.", "The spins lie 8.4 Å or more apart and hardly couple, so they would be paramagnetic at all but the lowest temperatures."]}, "run_times": {"this_property": ["HSE06 single point with band energies (30 atoms, 8 k-points, bands at 4 k-points, spin-polarised): 1.7 min on 32 vCPUs (Intel Xeon).", "r²SCAN+U+rVV10 single point with independent-particle optics (30 atoms, 54 k-points, 312 bands, k·p interpolation between the k-points, spin-polarised): 5.7 min on 16 vCPUs (Intel Xeon).", "r²SCAN+U+rVV10 single point with independent-particle optics (30 atoms, 54 k-points, 1 k-point for the optics, 67 empty bands, spin-polarised): 3.0 min on 16 vCPUs (Intel Xeon).", "Together these used 3.2 vCPU-hours."]}}